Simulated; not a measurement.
{"conductor": "CoAl (CsCl type)", "space_group": "Pm-3m (221)", "shape": "a free-standing (110) film", "atoms_in_the_bare_cut's_repeat": "Al4Co4", "cover_on_the_upper_face": "N", "nominal_thickness_nm_at_PBEsol's_lattice": 0.8, "series": ["The (110) films of CoAl (CsCl type), with N on the upper face", "Covers on the 0.80 nm (110) film of CoAl (CsCl type)"], "about": "The ballistic conductance counts the channels that are open along the current, with the atoms at rest. It's the most that this perfect periodic structure could pass, with ideal contacts, and isn't a resistivity: a real line conducts far less once it's longer than a mean free path, and roughness can scatter its surface's states most.", "method": "Plane-wave PAW DFT in VASP, in PBEsol, r²SCAN and RPBE, at 450 eV, with the datasets N, Al and Co, about 13 Å of vacuum and no dipole correction. The structure is PBEsol's, and in r²SCAN and RPBE it's scaled evenly to that method's own bulk volume, without being relaxed again. The self-consistent run, which gives the work function, has a Gaussian smearing of 0.06 eV, and k-points that span 60 Å or more. In its fixed potential we took the bands and their slopes at 1496 k-points in PBEsol, on a mesh that is 3 times as fine near the Fermi level. Our own script then continued each level linearly across its cell of that mesh, found the chemical potential at 300 K, and averaged the number of open channels over the electrons' energies. The bulk's values are calculated likewise, along the same direction. The nominal thickness is that of a layer that holds the conductor's atoms at the bulk's mean volume for an atom. The adsorption energy is over the bare film and half of a molecule of N2, at 0 K and with no zero-point energy, so a negative one binds. 1 fΩ m² is 10⁻¹⁵ Ω m², and one quantum is 77.5 µS.", "structure_found_by": "It's a flat cut through the crystal. It keeps PBEsol's bulk lattice along its plane, in the shortest repeat. PBEsol relaxed all its atoms, both as cut and from a shaken start with no symmetry. The shaken one ended no lower, to within 5 meV, so PBEsol then relaxed the other. Longer repeats and other packings weren't searched, so it needn't be the lowest form, and a real film might reconstruct or break up. One N atom in each repeat was then set on the upper face at 6 places in turn, and the whole film was shaken and relaxed in PBEsol. Those ended up to 0.14 eV apart, and PBEsol relaxed the lowest, in any symmetry that it nearly had and that cost it no energy. It did the same for the next that was over 0.02 eV higher, and this is the lower of the two. Other coverages, other orders and starts beneath the face weren't tried. The cover has one atom in each repeat of the bare film, or 8.9 per nm². It's perfectly ordered, so it changes the bands but scatters nothing. Its atoms lie 2.8 Å apart, in rows that are 4.0 Å apart and run at 0° to [001] and 90° to [1-10]. PBEsol's relaxation has 0.1 eV of smearing, and k-points that span 40 Å or more. With those it also tried a start with parallel moments and one with mixed signs. No moment of 0.1 μB stayed that lowers the cell by 3 meV, so the final runs start with no spin.", "tests": "Our sums gave free electrons' exact conductance within 1% in one, two and three dimensions, but they can miscount at a node or a small gap, usually upwards, unless the mesh there is very fine. Several metals' bulk conductances are within about 1% of those that a second code, our DFT code, gave by another method, and CoSi's and CuAl2's within 3%. A finer mesh moved most tested bulks' by at most about 1%. In seven films, of Cu, Ru, Mo, NiAl, MoP, CoSi and NbAs, a cutoff of 600 eV, 5 Å more vacuum, denser k-points or a finer mesh for the bands moved r²SCAN's conductance by at most 1.1%, its excess energy by 0.4% and its work function by 0.03 eV (0.7%). ", "lab_check": "The conductance hasn't been checked against measurements. The work functions missed our check, on 24 clean faces of ten elements, in films of 1.5 nm or more, against Derry, Kern and Worth's recommended values (as arXiv:1902.07811 quotes them). On average r²SCAN's were 0.28 eV (5.9%) off, PBEsol's 0.20 eV (4.2%) and RPBE's 0.41 eV (8.7%), mostly too low, where our mark was 5%. Their changes between faces were 38 to 43% off, against a mark of 35%, though about 89% had the right sign.", "doubts": ["Some of these results are doubtful; see the notes after them."], "results": {"PBEsol": {"ballistic_conductance_along": {"[001]": {"in_quanta_of_2e2_over_h_per_nm_of_width": 5.69, "per_area_of_the_cross_section_per_fOhm_m2": 0.552, "the_bulk's_per_fOhm_m2": 0.486, "over_the_bulk's": 1.14, "over_the_bare_film's": 0.598, "quanta_with_the_chemical_potential_shifted_by_eV": {"-0.2": 7.21, "-0.1": 4.37, "+0.1": 5.8, "+0.2": 5.47}, "conductivity_over_the_bulk's_if_all_states_had_one_lifetime": 0.539}, "[1-10]": {"in_quanta_of_2e2_over_h_per_nm_of_width": 4.57, "per_area_of_the_cross_section_per_fOhm_m2": 0.444, "the_bulk's_per_fOhm_m2": 0.436, "over_the_bulk's": 1.02, "over_the_bare_film's": 0.804, "quanta_with_the_chemical_potential_shifted_by_eV": {"-0.2": 4.5, "-0.1": 3.42, "+0.1": 5.11, "+0.2": 4.71}, "conductivity_over_the_bulk's_if_all_states_had_one_lifetime": 0.533}}, "density_of_states_at_the_chemical_potential_per_eV_and_atom_of_the_conductor": 0.767, "the_bulk's_density_of_states": 0.343, "mean_of_the_two_faces'_work_functions_eV": 5.19, "adsorption_energy_eV_per_atom": 0.01}, "r²SCAN": {"lengths_scaled_by": 0.9994, "ballistic_conductance_along": {"[001]": {"in_quanta_of_2e2_over_h_per_nm_of_width": 5.79, "per_area_of_the_cross_section_per_fOhm_m2": 0.562, "the_bulk's_per_fOhm_m2": 0.416, "over_the_bulk's": 1.35, "over_the_bare_film's": 0.64, "quanta_with_the_chemical_potential_shifted_by_eV": {"-0.2": 7.39, "-0.1": 4.51, "+0.1": 5.84, "+0.2": 5.04}, "conductivity_over_the_bulk's_if_all_states_had_one_lifetime": 0.725}, "[1-10]": {"in_quanta_of_2e2_over_h_per_nm_of_width": 4.36, "per_area_of_the_cross_section_per_fOhm_m2": 0.423, "the_bulk's_per_fOhm_m2": 0.379, "over_the_bulk's": 1.12, "over_the_bare_film's": 0.716, "quanta_with_the_chemical_potential_shifted_by_eV": {"-0.2": 5.31, "-0.1": 3.64, "+0.1": 4.58, "+0.2": 4.51}, "conductivity_over_the_bulk's_if_all_states_had_one_lifetime": 0.676}}, "density_of_states_at_the_chemical_potential_per_eV_and_atom_of_the_conductor": 0.654, "the_bulk's_density_of_states": 0.299, "mean_of_the_two_faces'_work_functions_eV": 5.21, "adsorption_energy_eV_per_atom": 0.22}, "RPBE": {"lengths_scaled_by": 1.0172, "ballistic_conductance_along": {"[001]": {"in_quanta_of_2e2_over_h_per_nm_of_width": 5.52, "per_area_of_the_cross_section_per_fOhm_m2": 0.527, "the_bulk's_per_fOhm_m2": 0.467, "over_the_bulk's": 1.13, "over_the_bare_film's": 0.6, "quanta_with_the_chemical_potential_shifted_by_eV": {"-0.2": 7.3, "-0.1": 4.4, "+0.1": 5.43, "+0.2": 5.36}, "conductivity_over_the_bulk's_if_all_states_had_one_lifetime": 0.539}, "[1-10]": {"in_quanta_of_2e2_over_h_per_nm_of_width": 4.44, "per_area_of_the_cross_section_per_fOhm_m2": 0.423, "the_bulk's_per_fOhm_m2": 0.419, "over_the_bulk's": 1.01, "over_the_bare_film's": 0.784, "quanta_with_the_chemical_potential_shifted_by_eV": {"-0.2": 4.8, "-0.1": 3.43, "+0.1": 4.93, "+0.2": 4.81}, "conductivity_over_the_bulk's_if_all_states_had_one_lifetime": 0.555}}, "density_of_states_at_the_chemical_potential_per_eV_and_atom_of_the_conductor": 0.802, "the_bulk's_density_of_states": 0.374, "mean_of_the_two_faces'_work_functions_eV": 5.01, "adsorption_energy_eV_per_atom": 0.54}}, "agreement_on_the_conductance_per_area": {"[001]": {"range_across_methods_as_percent_of_their_mean": 6, "it_is": "above the bulk's in every method"}, "[1-10]": {"range_across_methods_as_percent_of_their_mean": 5, "it_is": "within 3% of the bulk's in at least one method"}}, "inside_the_film": {"about": "In PBEsol. The shares of the conductance along [001] weigh each state by its projections on the atoms' spheres, which favour d orbitals.", "layers": 4, "spacings_of_the_top_layers_in_the_bulk_and_here_A": [[1.996, 2.08], [1.996, 1.996], [1.996, 2.014]], "the_cover": {"atoms_per_nm2": 8.9, "height_over_the_conductor's_highest_atom_A": 0.87, "bonds_within_1.25_times_its_shortest_A": {"Co": [1.79, 1.79], "Al": [1.89]}, "percent_of_the_conductance": 7.6}, "percent_of_the_conductance_by_layer_from_the_top": [["AlCo", 26.8], ["AlCo", 20.2], ["AlCo", 18.0], ["AlCo", 27.5]]}, "structure_in_PBEsol": {"repeat_A": [[2.8232, 0.0, 0.0], [0.0, 3.9926, 0.0]], "currents'_directions": {"[001]": [1.0, 0.0, 0.0], "[1-10]": [0.0, 1.0, 0.0]}, "atoms_A": [["Al", 1.346, 0.029, 7.4], ["Co", -0.065, 2.029, 7.625], ["Al", 1.346, 2.01, 9.542], ["Co", -0.065, 0.017, 9.511], ["Al", 1.346, 0.011, 11.446], ["Co", -0.065, 1.997, 11.599], ["Al", 1.346, 2.132, 13.67], ["Co", -0.065, 0.029, 13.536], ["N", 1.346, 0.456, 14.544]]}, "notes_on_the_results": {"doubts": ["In PBEsol the cover is unstable to its molecules at this coverage."]}, "run_times": ["PBEsol relaxation of a bulk crystal, in VASP (2 atoms): 5 s on 16 vCPUs (AMD EPYC).", "PBEsol bands of a bulk crystal, in VASP (2 atoms): 82 s on 16 vCPUs (AMD EPYC).", "r²SCAN relaxation of a bulk crystal, in VASP, 2 runs (2 atoms): 16 to 30 s each on 16 vCPUs (AMD EPYC).", "r²SCAN bands of a bulk crystal, in VASP (2 atoms): 194 s on 16 vCPUs (AMD EPYC).", "RPBE relaxation of a bulk crystal, in VASP, 2 runs (2 atoms): 6 to 12 s each on 16 vCPUs (AMD EPYC).", "RPBE bands of a bulk crystal, in VASP (2 atoms): 70 s on 16 vCPUs (AMD EPYC).", "PBEsol relaxation of a film, in VASP, 14 runs (8 to 9 atoms): 47 to 1,229 s each on 16 vCPUs (AMD EPYC, Intel Xeon).", "PBEsol single point of a film, in VASP, 7 runs (8 to 9 atoms): 68 to 143 s each on 16 vCPUs (AMD EPYC, Intel Xeon).", "PBEsol bands of a film, in VASP, 2 runs (8 to 9 atoms): 1,649 to 1,742 s each on 16 vCPUs (AMD EPYC).", "PBEsol single point of a bulk crystal, in VASP (2 atoms): 19 s on 16 vCPUs (AMD EPYC).", "r²SCAN bands of a film, in VASP, 2 runs (8 to 9 atoms): 3,109 to 3,289 s each on 16 vCPUs (AMD EPYC, Intel Xeon).", "r²SCAN single point of a bulk crystal, in VASP (2 atoms): 67 s on 16 vCPUs (AMD EPYC).", "RPBE bands of a film, in VASP, 2 runs (8 to 9 atoms): 986 to 1,119 s each on 16 vCPUs (AMD EPYC).", "RPBE single point of a bulk crystal, in VASP (2 atoms): 67 s on 16 vCPUs (AMD EPYC).", "PBEsol relaxation of a molecule, in VASP, 2 runs (2 atoms): 8 to 25 s each on 16 vCPUs (AMD EPYC, Intel Xeon).", "PBEsol single point of a molecule, in VASP (2 atoms): 11 s on 16 vCPUs (AMD EPYC).", "r²SCAN single point of a film, in VASP (8 atoms): 111 s on 16 vCPUs (AMD EPYC).", "r²SCAN relaxation of a molecule, in VASP, 2 runs (2 atoms): 21 to 35 s each on 16 vCPUs (AMD EPYC).", "r²SCAN single point of a molecule, in VASP (2 atoms): 20 s on 16 vCPUs (AMD EPYC).", "RPBE single point of a film, in VASP (8 atoms): 95 s on 16 vCPUs (AMD EPYC).", "RPBE relaxation of a molecule, in VASP, 2 runs (2 atoms): 7 to 18 s each on 16 vCPUs (AMD EPYC, Intel Xeon).", "RPBE single point of a molecule, in VASP (2 atoms): 19 s on 16 vCPUs (AMD EPYC)."]}